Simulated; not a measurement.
{"formula": "Tl3PrPm2Te6", "space_group": "C2/m", "property": "relaxed structure and formation energy", "method": {"name": "r²SCAN+rVV10", "program": "our DFT code"}, "notes": ["A learned potential took the relaxation's first steps, and DFT finished it. No distortion of lower symmetry was looked for, except any that an order of spins or orbitals brings, so the crystal may be unstable against one.", "The values with spin–orbit coupling rest on a further run, with no atom moved. All the others leave it out. In our tests on six compounds, our DFT code and VASP differed by 0.01 eV per atom on average in the coupling's effect on the formation energy.", "The hull is built from a list of measured and predicted phases of these elements, in the same method. Most of those were relaxed by a learned potential and then loosely by DFT, which in a few left the potential's cell as it was.", "The density takes Pm's mass number as 145.", "A label such as Tl1 counts that element's sites, in the structure's order.", "Our list of phases has no other structure of this formula, so none was compared.", "Pr and Pm are calculated as trivalent, with their 4f electrons held in the core, so those moments and levels are left out. Their PAW files are pslibrary's, regenerated with an added f projector that was set by agreement with VASP.", "Holding 4f in the core leaves false steps in formation energy from one lanthanide to the next. The energy above the hull mostly cancels these steps. A frozen 4f shell overstates the lanthanides' contraction. In our r²SCAN tests against measured cells, insulators' volumes were typically 2% too large with Pr or Nd and 1 to 2% too small with Dy to Tm, against 0.5% too large with Y, La or Lu.", "Promethium has no stable isotope, so this crystal is radioactive.", "Without spin–orbit coupling, a narrow gap in r²SCAN+rVV10 of a compound of Sb, Te, Hg or Tl can be too wide as well as too narrow.", "With spin–orbit coupling a gap in r²SCAN+rVV10 is usually too narrow, so it needn't be nearer the real one than the gap without.", "Its values with spin–orbit coupling are our DFT code's without it, plus the changes that VASP finds in r²SCAN, since our DFT code can't add it with our PAW files that hold 4f electrons in the core."], "structure": {"cell": {"a": 7.83, "b": 13.563, "c": 8.488, "beta": 107.9}, "sites": [["Tl", "2a", 0, 0, 0], ["Tl", "4g", 0, 0.3345, 0], ["Pr", "2d", 0, 0.5, 0.5], ["Pm", "4h", 0, 0.1668, 0.5], ["Te", "4i", 0.2372, 0, 0.7223], ["Te", "8j", 0.2429, 0.3316, 0.7234]], "relaxed_in": "r²SCAN+rVV10", "before_relaxation": {"source": "a calculated one from the Alexandria database", "space_group": "C2/m", "cell": {"a": 7.905, "b": 13.688, "c": 8.593, "beta": 107.85}, "sites": [["Tl", "2a", 0, 0, 0], ["Tl", "4g", 0, 0.3342, 0], ["Pr", "2d", 0, 0.5, 0.5], ["Pm", "4h", 0, 0.1668, 0.5], ["Te", "4i", 0.2365, 0, 0.7195], ["Te", "8j", 0.2418, 0.3317, 0.7203]]}}, "values": {"formation_energy_eV_per_atom": -1.254, "energy_above_hull_meV_per_atom": 0, "band_gap_eV": 0.71, "gap_is_direct": false, "least_direct_gap_eV": 1.49, "density_g_per_cm3": 7.01, "volume_Å3_per_atom": 35.74, "magnetic_order_without_4f_moments": "none", "formation_energy_with_spin_orbit_eV_per_atom": -1.216, "band_gap_with_spin_orbit_eV": 0.6, "least_direct_gap_with_spin_orbit_eV": 1.32, "dimensions_of_bonding": 3, "is_polar": false, "nearest_neighbours_Å": {"Pm–Te": 3.16, "Pr–Te": 3.19, "Tl–Te": 3.42}, "neighbours": {"Tl1": "6 Te (2 at 3.42 and 4 at 3.45 Å) [TlTe₆ octahedron, angles 82 to 98°]", "Tl2": "6 Te (2 at 3.43, 2 at 3.44 and 2 at 3.45 Å) [TlTe₆ octahedron, angles 82 to 99°]", "Pr": "6 Te (2 at 3.19 and 4 at 3.20 Å) [PrTe₆ octahedron]", "Pm": "6 Te at 3.16 Å [PmTe₆ octahedron]", "Te1": "2 Pm at 3.16 Å, 1 Pr at 3.19 Å and 3 Tl (1 at 3.42 and 2 at 3.44 Å)", "Te2": "2 Pm at 3.16 Å, 1 Pr at 3.20 Å and 3 Tl (1 at 3.43 and 2 at 3.45 Å)"}, "lowest_mixture_of_other_formulas": [{"formula": "TlPmTe2", "space_group": "R-3m", "share_of_atoms": 0.667, "formation_energy_eV_per_atom": -1.254, "structure_is_by_analogy": true}, {"formula": "TlPrTe2", "space_group": "R-3m", "share_of_atoms": 0.333, "formation_energy_eV_per_atom": -1.254, "structure_is_from": "the Materials Project"}], "energy_above_that_mixture_meV_per_atom": 0}, "notes_on_the_results": {"notes": ["Through its 6 Te, each Tl shares edges with 6 Tl, 2 Pr and 4 Pm, and corners with 2 Pr and 4 Pm. Through its 6 Te, Pr shares edges with 6 Tl and 6 Pm, and corners with 6 Tl. Through its 6 Te, Pm shares edges with 6 Tl, 3 Pr and 3 Pm, and corners with 6 Tl.", "The formation energy is relative to hcp Tl, double hcp Pr, double hcp Pm and trigonal Te.", "No moments survive from a start with parallel spins.", "The band gap is indirect, from the zone-boundary point k = (0, 0, 0.5) to the zone-boundary point k = (0.5, 0.5, −0.5). The least direct gap lies at the zone-boundary point k = (0, 0, 0.5). Here k is in the reciprocal axes of the conventional cell.", "In VASP's r²SCAN, the gap with spin–orbit coupling is 0.64 eV, against 0.75 eV without it. Its band edges weren't searched for again with spin–orbit coupling, so its gap with that may be too wide."], "on_the_method": {"known_error": "On compounds with a large volume per atom in our tests, it missed measured formation enthalpies by 0.06 eV per atom and volumes by 1.7% on average. Its competing phases and elements may have used any of our builds. Put on one zero, their energies agreed within 0.13 meV per atom in nine of ten, but about one magnetic run in fifty ended in another state."}}, "run_times": {"relaxation_and_ground_state": ["The learned potential PET-OMat, first guess at the structure, which DFT may not use (12 atoms): 10 s on 4 vCPUs (Intel Xeon).", "Our DFT code, r²SCAN+rVV10 single point (12 atoms, 3×3×3 k-mesh, spin-polarised): 30 s on 4 vCPUs (Intel Xeon).", "Our DFT code, r²SCAN+rVV10 relaxation, 2 runs (12 atoms): 19 s (100 k-points, 2 steps) and 25 s (3×3×3 k-mesh, 6 steps) on 16 vCPUs (Intel Xeon).", "Our DFT code, r²SCAN+rVV10 single point with band energies, 2 runs (12 atoms, 4×4×4 k-mesh): 8 s (bands at 72 k-points) and 18 s (bands at 119 k-points) on 16 vCPUs."]}}